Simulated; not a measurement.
{"title": "On bare amorphous Al₂O₃, NbCl₅ hands one Cl to one Al atom, while the rest of it bonds to an O atom", "sort": "barrier of a ligand's transfer to an oxide", "process": "A model of a step in thermal atomic layer etching. Materials and reagents are varied systematically, so this pair needn't be a known or workable etch.", "equation": "O* + NbCl₅ → O–NbCl₄* + Cl*", "notation": "A star marks what is bound to the surface. Each gas is the one written molecule, though some would condense or form dimers, as those of Al and Ga do strongly.", "surface": "bare amorphous Al₂O₃. The reacting atom is one of the top Al atoms, chosen for its low coordination. It starts with 3 O as neighbours. Only paths that hand the ligand to that atom were searched.", "series": [{"series": "On oxides, NbCl₅ hands one Cl to a metal atom, while the rest of it bonds to an O atom", "what_changes": "the surface", "here": "bare amorphous Al₂O₃"}, {"series": "On bare amorphous Al₂O₃, a reagent hands one Cl to one Al atom, while the rest of it bonds to an O atom", "what_changes": "the reagent", "here": "NbCl₅"}], "method": {"slab": "The slab was cut from a glass that the learned potential PET-MAD-S 1.6 quenched from the melt, and that r²SCAN+rVV10 relaxed to zero stress. Its lower part is held, and carries three split water molecules. That potential placed the water, and annealed the slab, and r²SCAN+rVV10 then chose among several forms. For this record DFT relaxed all but the 52 held atoms of the slab's 99 (Al₃₆H₆O₅₇), in a periodic cell of 10.36 by 10.70 Å at 90° (1.11 nm²) that is 27.5 Å high.", "dft": "Plane-wave PAW DFT, with a cutoff of 540 eV (around which the plane waves fade out), the Γ point alone, Gaussian smearing of 0.02 eV and a dipole correction. Each gas is one molecule in a box, at the same cutoff. Structures were converged on r²SCAN+rVV10's own forces, to 0.03 eV/Å unless a doubt says otherwise, by our optimiser, in which a learned potential only chooses the next point. Each energy is then a single point with a search for lower electronic states, magnetic ones included. The values in HSE06-D3(BJ), rev-vdW-DF2, RPBE and ωB97M-V are such single points on r²SCAN+rVV10's structures, and not those methods' own minima or saddles. RPBE has no dispersion term, so can put a state that dispersion binds, as it does a large adsorbed molecule, far too high.", "search": "Paths were searched with the potential PET-MAD (PET-MAD-S 1.6, learned from r²SCAN without spin), with D3(BJ) added. From 40 choices of reacting atoms it relaxed 199 poses with the bonds half made, tried to climb from 32 of them to saddles, and drove the bonds from 20 other starts, and found 17 paths, repeats included. The choices were of these sorts: Nb goes to a bridging O of the same Al atom; Nb goes to a bridging O that isn't bonded to that Al atom. 2 of the lowest paths were then tried in DFT. The record gives one that runs downhill from the gas if there is one, and otherwise the lowest, preferring those without side reactions. Each saddle has a negative curvature in DFT, and was followed down on both sides. A lower path, or another reaction altogether, may exist. Any barrier between the gas and the path's start wasn't searched for in DFT.", "zero_point_terms": "They are harmonic, from the vibrations of 13 atoms at and around the reacting bonds, with all the others held.", "warnings": "The optimiser's points go through the program's interface for dynamics, which can warn of a trajectory's energy whenever the search jumps to an unrelated structure. A real change of electronic state at a given structure shows against its single point, and is then listed as a doubt."}, "known_errors": ["This sort of step hasn't been checked against measurements on surfaces.", "A search with twice the effort and another seed led DFT to a highest saddle or a product over 0.1 eV lower in 8 of 28 repeated cases (by up to 1.19 eV), and to another sort of outcome in 3. On bare oxides alone, it found a lower one in 4 of 7. A finer k-mesh changed 14 cases' energies by 0.003 eV on average (0.4% of their mean size), and by at most 0.01.", "Molecules and crystals passed our check of the changes between like cases, against measured or tabulated enthalpies, which include the vibrations that these energies lack. r²SCAN+rVV10's mean errors, with their shares of the enthalpies' mean size, were 0.17 eV (5%) for 19 sublimations of halides, 0.10 eV (9%) for 13 gaseous dimers and adducts, 0.31 eV (33%) for 9 gas reactions that each exchange two to four F for Cl (half of it from InF₃ alone) and 0.33 eV (35%) for 4 reactions that form gaseous acetylacetonates. In the first two groups its values mostly lie above the enthalpies. On r²SCAN+rVV10's structures the four shares were 4, 8, 50 and 52% in HSE06-D3(BJ); 11, 10, 39 and 46% in rev-vdW-DF2; 43, 42, 41 and 53% in RPBE; 4, 5, 35 and 24% in ωB97M-V.", "Energies are electronic ones, extrapolated to no smearing, with no zero-point, thermal or entropy terms and no spin–orbit coupling. They hold for this slab and coverage, and the slab's size wasn't varied for this case.", "Products in which the halogen has also taken the site of one of the surface's O weren't sought, so the series leave out the few that turned up. "], "doubts": ["This is one patch of 1.1 nm² of one glass, whose sites differ from each other and from other patches'.", "Some of these results are doubtful; see the notes after them."], "reacting_bonds": {"site_and_mechanism": "Nb goes to a bridging O that isn't bonded to that Al atom", "bonds_to_form": ["Cl103–Al88", "Nb100–O85"], "bonds_to_break": ["Nb100–Cl103"]}, "outcome": "One saddle was found on the path.", "values": [{"quantity": "barrier", "definition": "The energy of the saddle less that of the adsorbed complex. The path itself starts 0.64 eV above the latter, and no barrier between those two was calculated.", "eV": {"r²SCAN+rVV10": 0.81, "HSE06-D3(BJ)": 0.81, "rev-vdW-DF2": 0.77, "RPBE": 0.98, "ωB97M-V": 0.79}, "agreement": "The slab's 4 methods with dispersion span 0.04 eV, or 5% of r²SCAN+rVV10's value.", "zero_point_term_to_add_eV": {"r²SCAN+rVV10": -0.01}}, {"quantity": "saddle's energy from the gas", "definition": "The energy of the saddle less that of the reactants apart. It's negative where the saddle lies below the gas's level.", "eV": {"r²SCAN+rVV10": -1.97, "HSE06-D3(BJ)": -2.19, "rev-vdW-DF2": -1.69, "RPBE": -0.31, "ωB97M-V": -2.08}, "agreement": "The slab's 4 methods with dispersion agree on the sign, and span 0.50 eV, or 25% of r²SCAN+rVV10's value. RPBE, without dispersion, has the same sign as r²SCAN+rVV10.", "zero_point_term_to_add_eV": {"r²SCAN+rVV10": 0.02}}, {"quantity": "reverse barrier", "definition": "The energy of the saddle less that of the path's end.", "eV": {"r²SCAN+rVV10": 0.34, "HSE06-D3(BJ)": 0.35, "rev-vdW-DF2": 0.37, "RPBE": 0.44, "ωB97M-V": 0.35}, "agreement": "The slab's 4 methods with dispersion span 0.03 eV, or 9% of r²SCAN+rVV10's value.", "zero_point_term_to_add_eV": {"r²SCAN+rVV10": 0.0}}, {"quantity": "adsorption energy", "definition": "The energy of the adsorbed complex less that of the reactants apart. It's negative where the gas binds. That state is a chemically bound adduct, with Nb100–O71 formed. Only places near the reacting sites were searched.", "eV": {"r²SCAN+rVV10": -2.79, "HSE06-D3(BJ)": -3.01, "rev-vdW-DF2": -2.46, "RPBE": -1.28, "ωB97M-V": -2.88}, "agreement": "The slab's 4 methods with dispersion agree on the sign, and span 0.55 eV, or 20% of r²SCAN+rVV10's value. RPBE, without dispersion, has the same sign as r²SCAN+rVV10.", "zero_point_term_to_add_eV": {"r²SCAN+rVV10": 0.03}}, {"quantity": "reaction energy", "definition": "The energy of the path's end less that of the reactants apart. It's negative where the step releases energy. The product is the minimum in which this path ends, and may not be the lowest.", "eV": {"r²SCAN+rVV10": -2.32, "HSE06-D3(BJ)": -2.55, "rev-vdW-DF2": -2.06, "RPBE": -0.75, "ωB97M-V": -2.44}, "agreement": "The slab's 4 methods with dispersion agree on the sign, and span 0.49 eV, or 21% of r²SCAN+rVV10's value. RPBE, without dispersion, has the same sign as r²SCAN+rVV10.", "zero_point_term_to_add_eV": {"r²SCAN+rVV10": 0.01}}, {"quantity": "reaction energy to the lowest product found, with a halogen in the site of an O", "definition": "The same equation's energy, to the lowest product of a separate search over sites and conformers, which a learned potential proposed and DFT relaxed. No path to that product was calculated. Its route or site: Nb goes to a bridging O of the same Al atom. In it O71 is bonded to Al89, Al75, Al54 and Nb100; Al88 is bonded to O82, O61, Cl103 and Cl102; Nb100 is bonded to O90, O71, Cl105, Cl104, Cl101 and Cl102; Cl103 is bonded to Al88 and Al89.", "eV": {"r²SCAN+rVV10": -3.1, "HSE06-D3(BJ)": -3.39, "rev-vdW-DF2": -2.71, "RPBE": -1.39, "ωB97M-V": -3.3}, "agreement": "The slab's 4 methods with dispersion agree on the sign, and span 0.68 eV, or 22% of r²SCAN+rVV10's value. RPBE, without dispersion, has the same sign as r²SCAN+rVV10."}], "rate_constants": {"about": "log₁₀ of rates in s⁻¹ over one saddle at one site, by harmonic transition-state theory. Each takes its method's energies, and r²SCAN+rVV10's quantum vibrations of the atoms that the zero-point terms cover, with those under 50 cm⁻¹ raised to that. The spread is that of the methods with dispersion. It isn't the whole error, since tunnelling, other paths, anharmonic motion and the other atoms' entropy are left out. None is given where a barrier is too low for the theory, or from a molecule that the method binds by under 3kT. They haven't been checked against measurements, and aren't rates of growth or etching.", "tables": [{"of": "From the adsorbed complex over the saddle. The molecule can desorb instead, so this doesn't rank gases by how readily they react.", "rates": [{"celsius": 150, "log10_per_second": {"r²SCAN+rVV10": 2.7, "HSE06-D3(BJ)": 2.7, "rev-vdW-DF2": 3.2, "RPBE": 0.7, "ωB97M-V": 2.9}, "spread_in_decades": 0.5}, {"celsius": 250, "log10_per_second": {"r²SCAN+rVV10": 4.5, "HSE06-D3(BJ)": 4.5, "rev-vdW-DF2": 4.9, "RPBE": 2.9, "ωB97M-V": 4.7}, "spread_in_decades": 0.4}, {"celsius": 350, "log10_per_second": {"r²SCAN+rVV10": 5.7, "HSE06-D3(BJ)": 5.7, "rev-vdW-DF2": 6.1, "RPBE": 4.4, "ωB97M-V": 5.9}, "spread_in_decades": 0.4}]}, {"of": "Backwards from the path's end over the saddle.", "rates": [{"celsius": 150, "log10_per_second": {"r²SCAN+rVV10": 8.2, "HSE06-D3(BJ)": 8.1, "rev-vdW-DF2": 7.9, "RPBE": 7.1, "ωB97M-V": 8.1}, "spread_in_decades": 0.3}, {"celsius": 250, "log10_per_second": {"r²SCAN+rVV10": 9.0, "HSE06-D3(BJ)": 9.0, "rev-vdW-DF2": 8.8, "RPBE": 8.1, "ωB97M-V": 8.9}, "spread_in_decades": 0.2}, {"celsius": 350, "log10_per_second": {"r²SCAN+rVV10": 9.6, "HSE06-D3(BJ)": 9.5, "rev-vdW-DF2": 9.4, "RPBE": 8.8, "ωB97M-V": 9.5}, "spread_in_decades": 0.2}]}]}, "states": {"about": "All of these are r²SCAN+rVV10's, unless a key names another method. An atom's number is its place in the cell, and a bonded neighbour is any atom within about 1.3 times the sum of the covalent radii, which at a saddle can be a mere contact. Energies count from the surface before the step, with any arriving gas far away. An imaginary wavenumber is from DFT's curvature along a direction that the optimiser's model gave, so its size is a lower limit. A slab's gap and edges are those of the whole thin slab at its k-points, surface states and underside included, so they aren't the material's own. Where a molecule has no bound empty level, its LUMO is a state of its box. The dipole is the whole cell's, and is positive where its positive end is on top.", "in_order": [{"state": "the surface before the step", "is": "a minimum", "bonded_neighbours_Å": {"O85": "Al83 1.70, Al73 1.72", "Al88": "O71 1.67, O82 1.67, O61 1.76"}, "bader_charges_e": {"O85": -1.7, "Al88": 2.54}, "gap_eV": {"r²SCAN+rVV10": 4.33, "HSE06-D3(BJ)": 5.39}, "band_edges_from_the_vacuum_eV": {"r²SCAN+rVV10": {"highest_filled": -7.2, "lowest_empty": -2.87}, "HSE06-D3(BJ)": {"highest_filled": -8.03, "lowest_empty": -2.64}}, "dipole_e_Å": -0.65}, {"state": "the arriving gas", "is": "a molecule of NbCl₅", "lengths_Å": {"Nb100–Cl103": 2.27}, "bonded_neighbours_Å": {"Nb100": "Cl104 2.27, Cl103 2.27, Cl105 2.27, Cl102 2.32, Cl101 2.32", "Cl103": "Nb100 2.27"}, "bader_charges_e": {"Nb100": 2.41, "Cl103": -0.47}, "homo_lumo_gap_eV": {"r²SCAN+rVV10": 3.18, "HSE06-D3(BJ)": 4.05}}, {"state": "the adsorbed complex", "is": "a minimum off the path, the lowest that was found with the gas whole, which may lie at another site", "energy_eV": -2.79, "lengths_Å": {"Nb100–Cl103": 2.76, "Nb100–O71": 1.97, "Cl103–Al88": 2.2}, "bonded_neighbours_Å": {"O71": "Al88 1.80, Al89 1.97, Nb100 1.97", "Al88": "O82 1.68, O61 1.76, O71 1.80, Cl103 2.20", "Nb100": "O71 1.97, Cl104 2.27, Cl105 2.29, Cl101 2.30, Cl102 2.41, Cl103 2.76", "Cl103": "Al88 2.20, Nb100 2.76"}, "bader_charges_e": {"O71": -1.45, "Al88": 2.56, "Nb100": 2.52, "Cl103": -0.76, "sum over the atoms from the gas": -0.28}, "gap_eV": {"r²SCAN+rVV10": 2.21, "HSE06-D3(BJ)": 3.32}, "dipole_e_Å": -0.74, "other_bonds_since_the_reactants": "O71–Nb100 and Al89–Cl102 formed"}, {"state": "the path's start", "is": "a minimum", "energy_eV": -2.14, "lengths_Å": {"Cl103–Al88": 2.21, "Nb100–O85": 3.48, "Nb100–Cl103": 2.71}, "other_bonds_since_the_reactants": "Al63–O77 and O82–Nb100 formed"}, {"state": "the saddle", "is": "a saddle", "energy_eV": -1.97, "lengths_Å": {"Cl103–Al88": 2.14, "Nb100–O85": 2.73, "Nb100–Cl103": 3.38}, "angles_deg": {"Nb100–Cl103–Al88": 71, "Cl103–Nb100–O85": 115}, "imaginary_wavenumber_per_cm": 43, "bonded_neighbours_Å": {"O85": "Al73 1.74, Al83 1.74", "Al88": "O71 1.69, O61 1.81, O82 1.90, Cl103 2.14", "Nb100": "O82 2.01, Cl104 2.29, Cl105 2.29, Cl101 2.32, Cl102 2.35", "Cl103": "Al88 2.14"}, "bader_charges_e": {"O85": -1.67, "Al88": 2.56, "Nb100": 2.5, "Cl103": -0.81, "sum over the atoms from the gas": -0.27}, "gap_eV": {"r²SCAN+rVV10": 2.04, "HSE06-D3(BJ)": 3.08}, "dipole_e_Å": -1.0, "other_bonds_since_the_reactants": "Al63–O77 and O82–Nb100 formed"}, {"state": "the path's end", "is": "a minimum", "energy_eV": -2.32, "lengths_Å": {"Cl103–Al88": 2.12, "Nb100–O85": 2.18, "Nb100–Cl103": 4.1}, "bonded_neighbours_Å": {"O85": "Al73 1.78, Al83 1.78, Nb100 2.18", "Al88": "O71 1.70, O61 1.82, O82 1.93, Cl103 2.12", "Nb100": "O82 2.07, O85 2.18, Cl101 2.26, Cl102 2.30, Cl104 2.32, Cl105 2.44", "Cl103": "Al88 2.12"}, "bader_charges_e": {"O85": -1.61, "Al88": 2.55, "Nb100": 2.57, "Cl103": -0.83, "sum over the atoms from the gas": -0.32}, "gap_eV": {"r²SCAN+rVV10": 1.87, "HSE06-D3(BJ)": 2.88}, "dipole_e_Å": -1.01, "other_bonds_since_the_reactants": "Al63–O77, Al63–Cl105 and O82–Nb100 formed"}]}, "structures": {"about": "Positions in Å of the reacting groups and the atoms that hold them, with the vacuum along +z. The minima and saddles are r²SCAN+rVV10's. The slab is periodic in its plane, so two bonded atoms may be printed a cell apart.", "the path's start": "Al55 2.51 10.35 12.74; O61 0.75 5.71 14.84; Al63 0.42 12.02 13.64; O71 -1.58 6.84 16.03; Al73 2.79 8.34 14.76; O82 1.28 8.25 15.79; Al83 4.81 10.77 14.29; O85 3.42 9.94 14.84; Al88 0.10 6.83 16.05; Nb100 1.40 9.23 17.58; Cl101 -0.90 9.47 17.48; Cl102 3.66 8.58 17.57; Cl103 0.89 6.62 18.10; Cl104 1.43 9.39 19.86; Cl105 1.76 11.40 17.00", "the saddle": "Al55 2.48 10.36 12.69; O61 0.79 5.74 14.84; Al63 0.41 12.02 13.65; O71 -1.50 6.88 16.01; Al73 2.87 8.27 14.69; O82 1.39 8.26 15.72; Al83 4.78 10.75 14.36; O85 3.42 9.88 15.02; Al88 0.18 6.85 16.13; Nb100 1.73 9.64 17.14; Cl101 -0.59 9.62 17.24; Cl102 3.76 8.57 17.59; Cl103 1.02 6.48 18.07; Cl104 1.65 9.99 19.40; Cl105 1.83 11.86 16.58", "the path's end": "Al55 2.46 10.36 12.65; O61 0.83 5.81 14.78; Al63 0.44 12.00 13.75; O71 -1.40 6.99 16.00; Al73 2.85 8.20 14.68; O82 1.52 8.30 15.88; Al83 4.79 10.73 14.41; O85 3.53 9.76 15.21; Al88 0.29 6.84 16.18; Nb100 2.41 9.73 17.08; Cl101 0.90 9.53 18.74; Cl102 3.85 8.10 17.85; Cl103 1.06 5.96 17.94; Cl104 3.92 11.32 17.83; Cl105 1.18 11.64 16.19"}, "notes_on_the_results": {"doubts": ["The path's start lies 0.64 eV above the adsorbed complex. No path up to it was converged, so a higher saddle may lie there.", "In the adsorbed complex a ligand has all but passed to the reacting atom, so the adsorption energy includes most of its transfer."]}, "run_times": ["search for a molecule's low forms with the learned potential OrbMol-v2 (6 atoms): 24 s on 8 vCPUs (AMD EPYC).", "search for the step's paths with the learned potential PET-MAD and D3(BJ) (105 atoms): 4,310 s on 16 vCPUs (AMD EPYC).", "r²SCAN+rVV10 relaxation, with the learned potential PET-MAD choosing the steps, 6 runs (99 to 105 atoms): 42 to 86 s each on 16 vCPUs (AMD EPYC, Intel Xeon).", "r²SCAN+rVV10 single point, with a search for lower electronic states, 9 runs (99 to 105 atoms): 43 to 123 s each on 16 vCPUs (AMD EPYC, AMD EPYC 9755, Intel Xeon, Intel Xeon 6975P-C).", "r²SCAN+rVV10 relaxation of a molecule in the DFT code, with the learned potential PET-MAD choosing the steps (6 atoms): 31 s on 8 vCPUs (AMD EPYC).", "r²SCAN+rVV10 single point of a molecule in the DFT code, with a search for lower electronic states (6 atoms): 42 s on 8 vCPUs (AMD EPYC).", "r²SCAN+rVV10 search for saddles and their ends in the DFT code, with the learned potential PET-MAD choosing the steps (105 atoms): 385 s on 16 vCPUs (Intel Xeon).", "search for the lowest product with the learned potential PET-MAD and D3(BJ) (105 atoms): 528 s on 16 vCPUs (AMD EPYC).", "rev-vdW-DF2 single point, with a search for lower electronic states, 2 runs (99 to 105 atoms): 58 to 89 s each on 16 vCPUs (AMD EPYC 9755, Intel Xeon).", "RPBE single point, with a search for lower electronic states, 2 runs (99 to 105 atoms): 19 to 29 s each on 16 vCPUs (AMD EPYC, AMD EPYC 9755).", "HSE06-D3(BJ) single point, with a search for lower electronic states (105 atoms): 14 s on one H100.", "ωB97M-V single point, with a search for lower electronic states (105 atoms): 21 s on one H100.", "rev-vdW-DF2 single point of a molecule in the DFT code, with a search for lower electronic states (6 atoms): 33 s on 8 vCPUs (AMD EPYC).", "RPBE single point of a molecule in the DFT code, with a search for lower electronic states (6 atoms): 17 s on 8 vCPUs (Intel Xeon).", "HSE06-D3(BJ) single point of a molecule in the DFT code, with a search for lower electronic states (6 atoms): 39 s on 8 vCPUs (AMD EPYC).", "ωB97M-V single point of a molecule in the DFT code, with a search for lower electronic states (6 atoms): 59 s on 8 vCPUs (AMD EPYC).", "HSE06-D3(BJ) single point, with a search for lower electronic states (99 atoms): 15 s on one H200.", "ωB97M-V single point, with a search for lower electronic states (99 atoms): 17 s on one H200.", "rev-vdW-DF2 single points on 3 structures in the DFT code, with a search for lower electronic states (105 atoms): 176 s on 16 vCPUs (AMD EPYC 9755).", "RPBE single points on 3 structures in the DFT code, with a search for lower electronic states (105 atoms): 96 s on 16 vCPUs (Intel Xeon 6975P-C).", "HSE06-D3(BJ) single points on 3 structures in the DFT code, with a search for lower electronic states (105 atoms): 40 s on one H100.", "ωB97M-V single points on 3 structures in the DFT code, with a search for lower electronic states (105 atoms): 80 s on one H100.", "r²SCAN+rVV10 force constants by finite differences in the DFT code, 4 runs (99 to 105 atoms): 362 to 925 s each on 16 vCPUs (AMD EPYC 9755, Intel Xeon 6975P-C).", "r²SCAN+rVV10 force constants by finite differences in the DFT code (6 atoms): 117 s on 8 vCPUs (AMD EPYC)."]}